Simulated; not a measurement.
{"material": "amorphous Si₀.₈Al₀.₂O₁.₃₈N₀.₃₅ on monolayer MoS₂", "family": "amorphous insulators on monolayer channels", "design": {"channel": "MoS2", "host": "Si", "guest": "Al", "share": 0.2, "nitrogen": 0.2}, "what": "one periodic stack of amorphous Si₀.₈Al₀.₂O₁.₃₈N₀.₃₅ and monolayer MoS₂, with two interfaces", "formula": "Al10Mo12H8N18O72S24Si40", "method": "A stack is periodic, with one perfect trigonal prismatic sheet of 12 formula units between the two faces of a film of the insulator. The film was melted and quenched alone by the learned potential PET-MAD, with every mass set to 25 u, and four hydrogens on each face, which extra anions balance (two H₂O in an oxide). Restraints kept it within 21 Å, the anions apart, and each hydrogen on an anion near its face. That potential, with D3's dispersion, laid the sheet on the film and set the stack's height. Then r²SCAN+rVV10 relaxed its atoms for up to about eight steps at Γ, and r²SCAN at one other k-point lined up the sheet and the film's middle by the potentials at their atoms. The insulator's edges are medians over 6 cells of the glass alone, which PET-MAD quenched and r²SCAN relaxed. They are from PBE0 with 1/ε∞ of exact exchange, in one snapshot of PET-MAD's zero-point and 300 K vibrations. The sheet is cut from the 2H crystal, as r²SCAN+rVV10 relaxes that. Its edges are the free sheet's in HSE06, each moved as spin–orbit coupling moves r²SCAN's. The code is our DFT code, but for the crystal, the spin–orbit shifts and the glass's ε∞, which are VASP's. VASP is version 6.6.1, in our patched build r9 for the channel, and its unpatched build for the permittivity. Stacks and cells of the glass are tested by their structures, with limits of our own, and those that fail are left out of the means. A stack fails if its film flew apart in the melt, if its film is polarised, if it holds a molecule of N₂, or if it partly crystallised. A cell of the glass fails for either of the last two reasons, and also counts as partly crystallised if neighbouring cations' bond-order vectors q₆ overlap by over 0.5 on average. One with a bond between two anions is also run in r²SCAN on 2×2×2 k-points, and fails unless it has a gap of at least 0.5 eV there. Any that fail several tests are counted under only one. The method's own check against measurements was made without these tests. A film counts as polarised if its ions' formal charges, such as −2 for O, add up to a dipole of over 15 e Å, or if its potential varies by over 1 eV with depth. That potential is r²SCAN's at the atoms, less the bulk glass's, averaged over each of six layers 3 Å deep, and without the part that the two surfaces share in the median of this design's films. In 1 of the 6 cells of the glass that count, the conduction edge passes over a different number of empty levels in the snapshot than at rest, so its shift with the vibrations is partly a change of level.", "check_against_measurements": {"summary": "This method failed its check, against 20 barriers for holes by photoemission on MoS₂ and WS₂ of one or more layers. A change of insulator was 1.31 eV off (root mean square), where 0.5 was allowed and predicting no change gives 1.28. The values were 1.0 eV off, and the worst, one each of TiO₂ and ZnO, 2.5 eV. Three changes of channel on silica were 0.95 eV off, against 0.57. Six conduction edges by internal photoemission were from 0.4 eV too low to 1.4 eV too high. These figures are from before hydrogen was tethered to the anions in the melt. The channel's gap, which the barrier for electrons subtracts, is unchecked, as are the density, the permittivity and the bonds.", "properties": {}}, "caveats": ["A stack has a gap if r²SCAN gives it over 0.3 eV at its one k-point. The others are averaged in, and the mean is unsound if they are the majority.", "By our own rule, a cell is partly crystallised if its cations' strongest Bragg peak is over half a perfect crystal's. Glassy ones have 0.15 to 0.4 of it, and some lie between.", "The hybrid's gaps of these glasses can miss those of real films by about 2 eV either way. Silica's is 9.9 eV against a measured 8.9 (Afanas'ev and Stesmans, 2000).", "The quick quench leaves defects in some films, such as molecules of water, or silicon with under four anions."], "caution": "Some of these results are doubtful; see the notes after them.", "against_photoemission": "This very pair wasn't compared. In the check's SiO₂ on monolayer MoS₂, the insulator's conduction edge over the channel's valence edge is 1.41 eV above one group's measured value. In the check's SiO₂ on multilayer MoS₂, the insulator's conduction edge over the channel's valence edge is 0.97 eV above one group's measured value. Nitrogen moves the valence edge, and this design may miss by another amount.", "this_stack": {"electron_barrier_ev": 1.92, "hole_barrier_ev": 3.471, "r2scan_gap_at_one_k_point_ev": 1.998}, "mean_of_all_stacks": {"electron_barrier_ev": 2.221, "hole_barrier_ev": 3.17, "percent_with_a_gap": 100.0}, "stacks_in_the_mean": "4 of 16", "partly_crystallised": false, "strongest_bragg_peak_of_the_cations": 0.196, "closest_pair_across_without_hydrogen": {"atoms": "S–O", "angstrom": 2.94}, "hydrogens_on_no_anion": 0, "oxygens_with_two_or_more_hydrogens": 0, "silicons_with_under_four_anions": 1, "quench_ps": 14.1, "structure_from_learned_potential": {"lattice_angstrom": [[11.0, 0.0, 0.0], [-5.5, 9.526, 0.0], [0.0, 0.0, 28.289]], "sites_fractional": [["Mo", 0.1595, 0.6677, 0.0522], ["S", 0.8262, 0.3337, 0.9975], ["S", 0.8258, 0.3333, 0.1073], ["Mo", 0.326, 0.0002, 0.0519], ["S", 0.9921, 0.667, 0.9975], ["S", 0.993, 0.6677, 0.1073], ["Mo", 0.1593, 0.1666, 0.0521], ["S", 0.8261, 0.8335, 0.9974], ["S", 0.8262, 0.8342, 0.1073], ["Mo", 0.3259, 0.5001, 0.0521], ["S", 0.9933, 0.1677, 0.9976], ["S", 0.9934, 0.1676, 0.1073], ["Mo", 0.4924, 0.8336, 0.0519], ["S", 0.1589, 0.5005, 0.9972], ["S", 0.1598, 0.5015, 0.1072], ["Mo", 0.4919, 0.3328, 0.0526], ["S", 0.1588, 0.9999, 0.9971], ["S", 0.1597, 0.0006, 0.107], ["Mo", 0.659, 0.6672, 0.0524], ["S", 0.3262, 0.3331, 0.9972], ["S", 0.3252, 0.3331, 0.1072], ["Mo", 0.8262, 0.0004, 0.0523], ["S", 0.4928, 0.6666, 0.9971], ["S", 0.4928, 0.6674, 0.1065], ["Mo", 0.6594, 0.1667, 0.0522], ["S", 0.3256, 0.8338, 0.997], ["S", 0.3258, 0.8346, 0.1067], ["Mo", 0.8254, 0.5001, 0.0525], ["S", 0.4934, 0.1676, 0.9972], ["S", 0.4925, 0.1662, 0.1071], ["Mo", 0.9926, 0.8337, 0.0523], ["S", 0.6571, 0.5, 0.9984], ["S", 0.6584, 0.5004, 0.1076], ["Mo", 0.9929, 0.3337, 0.0524], ["S", 0.66, 0.0008, 0.997], ["S", 0.6591, 0.0003, 0.1069], ["Si", 0.2603, 0.9881, 0.6592], ["N", 0.9867, 0.0009, 0.738], ["N", 0.2556, 0.9259, 0.2571], ["O", 0.9633, 0.1574, 0.7905], ["O", 0.2586, 0.5692, 0.5809], ["O", 0.0078, 0.9738, 0.3847], ["O", 0.7678, 0.2099, 0.3412], ["Si", 0.3729, 0.6243, 0.236], ["O", 0.4269, 0.3604, 0.6836], ["O", 0.2201, 0.2287, 0.7862], ["Al", 0.9331, 0.0705, 0.4221], ["O", 0.6171, 0.1026, 0.7798], ["Al", 0.8504, 0.397, 0.34], ["O", 0.5928, 0.895, 0.4865], ["O", 0.8752, 0.0268, 0.3141], ["Si", 0.2723, 0.277, 0.6619], ["N", 0.5744, 0.2546, 0.8529], ["O", 0.9257, 0.4814, 0.3924], ["O", 0.2072, 0.5721, 0.248], ["O", 0.1359, 0.2275, 0.2951], ["N", 0.5646, 0.6808, 0.5457], ["O", 0.6708, 0.7661, 0.6693], ["Al", 0.4145, 0.906, 0.6219], ["O", 0.7216, 0.4279, 0.314], ["Si", 0.4596, 0.8377, 0.86], ["O", 0.2664, 0.3984, 0.5222], ["O", 0.5109, 0.079, 0.5071], ["Si", 0.0394, 0.8272, 0.8168], ["O", 0.4718, 0.2733, 0.4516], ["O", 0.7599, 0.7699, 0.3563], ["O", 0.8191, 0.2354, 0.8435], ["Si", 0.5544, 0.7345, 0.4891], ["O", 0.9083, 0.7747, 0.6749], ["O", 0.0081, 0.9529, 0.8289], ["Si", 0.1714, 0.379, 0.3997], ["Si", 0.7144, 0.6823, 0.5582], ["O", 0.1652, 0.9126, 0.705], ["N", 0.2799, 0.4503, 0.3488], ["N", 0.4373, 0.7728, 0.2034], ["O", 0.1301, 0.7162, 0.4292], ["Si", 0.5625, 0.3816, 0.7145], ["N", 0.2813, 0.4985, 0.7944], ["O", 0.2198, 0.9322, 0.3402], ["O", 0.1036, 0.5602, 0.8249], ["O", 0.0326, 0.2867, 0.5623], ["O", 0.2544, 0.3481, 0.6153], ["Si", 0.1705, 0.8472, 0.4634], ["N", 0.9932, 0.7065, 0.861], ["Si", 0.9154, 0.1564, 0.5312], ["O", 0.5638, 0.1, 0.4088], ["Si", 0.9085, 0.9798, 0.793], ["Al", 0.4352, 0.7025, 0.5801], ["Si", 0.2784, 0.4832, 0.4744], ["O", 0.2451, 0.1223, 0.6478], ["O", 0.5393, 0.4211, 0.3753], ["O", 0.0523, 0.6679, 0.2938], ["Si", 0.5494, 0.7946, 0.6878], ["N", 0.9688, 0.0712, 0.4903], ["Si", 0.1516, 0.7087, 0.8474], ["O", 0.1509, 0.2606, 0.6994], ["Si", 0.5961, 0.0063, 0.525], ["Si", 0.0038, 0.8615, 0.7191], ["Si", 0.1303, 0.5741, 0.2964], ["Si", 0.5586, 0.3554, 0.3259], ["O", 0.6111, 0.2689, 0.7027], ["N", 0.1385, 0.4735, 0.4425], ["O", 0.6424, 0.7111, 0.4472], ["Si", 0.9548, 0.2153, 0.8484], ["N", 0.2422, 0.8858, 0.6123], ["Si", 0.9001, 0.9074, 0.3357], ["Si", 0.4131, 0.3332, 0.4134], ["O", 0.429, 0.3495, 0.2932], ["O", 0.445, 0.7674, 0.6416], ["O", 0.1147, 0.9762, 0.5505], ["Si", 0.6595, 0.7533, 0.8443], ["Si", 0.0973, 0.176, 0.7482], ["O", 0.7144, 0.5175, 0.8256], ["O", 0.1975, 0.8503, 0.8127], ["Si", 0.1997, 0.4035, 0.5721], ["Si", 0.9151, 0.6424, 0.5131], ["O", 0.504, 0.7252, 0.3762], ["Al", 0.1907, 0.0273, 0.3855], ["O", 0.9999, 0.699, 0.5627], ["O", 0.4238, 0.0183, 0.6712], ["O", 0.2999, 0.7683, 0.8786], ["O", 0.9918, 0.808, 0.4818], ["O", 0.5067, 0.1822, 0.3278], ["Si", 0.2664, 0.3621, 0.8245], ["O", 0.1211, 0.3133, 0.8575], ["Al", 0.9787, 0.2086, 0.3243], ["O", 0.5504, 0.7694, 0.8805], ["Si", 0.3834, 0.6281, 0.3388], ["Si", 0.1156, 0.8378, 0.294], ["O", 0.3866, 0.6482, 0.48], ["Si", 0.1498, 0.8495, 0.5629], ["O", 0.7849, 0.4961, 0.9123], ["Al", 0.3826, 0.0018, 0.3049], ["O", 0.6848, 0.5387, 0.6995], ["N", 0.3088, 0.3899, 0.4339], ["Si", 0.6047, 0.1073, 0.355], ["O", 0.4893, 0.8923, 0.5684], ["O", 0.3887, 0.5076, 0.2059], ["N", 0.7579, 0.111, 0.5445], ["Si", 0.5545, 0.3759, 0.8255], ["Si", 0.7429, 0.67, 0.6643], ["O", 0.9457, 0.5362, 0.4844], ["N", 0.0231, 0.2315, 0.3874], ["Si", 0.033, 0.5452, 0.4353], ["O", 0.7622, 0.7225, 0.8762], ["Si", 0.9797, 0.9372, 0.5171], ["O", 0.7526, 0.5917, 0.5207], ["N", 0.6091, 0.9541, 0.7106], ["O", 0.9093, 0.0901, 0.8867], ["N", 0.2621, 0.0019, 0.4389], ["O", 0.7197, 0.6224, 0.6097], ["O", 0.4558, 0.6704, 0.7249], ["Al", 0.621, 0.942, 0.7742], ["Al", 0.4568, 0.1091, 0.4535], ["Si", 0.6436, 0.1632, 0.8369], ["O", 0.9596, 0.7642, 0.766], ["O", 0.2546, 0.6635, 0.3354], ["O", 0.5171, 0.3652, 0.7689], ["Si", 0.815, 0.6047, 0.8693], ["N", 0.4116, 0.3791, 0.853], ["O", 0.5655, 0.0048, 0.8629], ["O", 0.4526, 0.6463, 0.2869], ["O", 0.2254, 0.8315, 0.5154], ["O", 0.5648, 0.6377, 0.8046], ["Si", 0.6649, 0.7938, 0.3961], ["Al", 0.5715, 0.0999, 0.7153], ["O", 0.514, 0.9678, 0.3233], ["O", 0.9814, 0.8588, 0.2989], ["Si", 0.4289, 0.6341, 0.7805], ["O", 0.0026, 0.4115, 0.3086], ["N", 0.7408, 0.9008, 0.8073], ["O", 0.8423, 0.8444, 0.5493], ["O", 0.757, 0.9596, 0.4073], ["O", 0.2918, 0.2133, 0.3697], ["Si", 0.2821, 0.3128, 0.3214], ["O", 0.4547, 0.7996, 0.8008], ["H", 0.2574, 0.9088, 0.2223], ["H", 0.5312, 0.8098, 0.1873], ["H", 0.4297, 0.8531, 0.2173], ["H", 0.4064, 0.444, 0.2241], ["H", 0.1761, 0.5337, 0.8116], ["H", 0.7115, 0.401, 0.9033], ["H", 0.8115, 0.0413, 0.8955], ["H", 0.393, 0.33, 0.8848]]}, "structure_after_r2scan": {"lattice_angstrom": [[11.0, 0.0, 0.0], [-5.5, 9.526, 0.0], [0.0, 0.0, 28.289]], "sites_fractional": [["Mo", 0.1363, 0.6651, 0.0511], ["S", 0.8032, 0.3312, 0.9963], ["S", 0.8026, 0.3317, 0.1066], ["Mo", 0.3028, 0.9985, 0.0508], ["S", 0.9693, 0.6647, 0.996], ["S", 0.9696, 0.6651, 0.1063], ["Mo", 0.1363, 0.1649, 0.0511], ["S", 0.8034, 0.8322, 0.9956], ["S", 0.8029, 0.8316, 0.1061], ["Mo", 0.3028, 0.4981, 0.0509], ["S", 0.9701, 0.1662, 0.9963], ["S", 0.9698, 0.1648, 0.1065], ["Mo", 0.4693, 0.8314, 0.0506], ["S", 0.1357, 0.4981, 0.9958], ["S", 0.1372, 0.4991, 0.1065], ["Mo", 0.4692, 0.3316, 0.0513], ["S", 0.1361, 0.9984, 0.9956], ["S", 0.1364, 0.9981, 0.1062], ["Mo", 0.6362, 0.6651, 0.0507], ["S", 0.3029, 0.3313, 0.9957], ["S", 0.3024, 0.3314, 0.1062], ["Mo", 0.8033, 0.9985, 0.051], ["S", 0.4691, 0.6643, 0.9954], ["S", 0.47, 0.6649, 0.1053], ["Mo", 0.6363, 0.1649, 0.0512], ["S", 0.3024, 0.8318, 0.9957], ["S", 0.3031, 0.8322, 0.106], ["Mo", 0.8024, 0.4981, 0.0511], ["S", 0.47, 0.1655, 0.9958], ["S", 0.4692, 0.1647, 0.1063], ["Mo", 0.9697, 0.8318, 0.051], ["S", 0.635, 0.4979, 0.9963], ["S", 0.6359, 0.4988, 0.1064], ["Mo", 0.9698, 0.3319, 0.0515], ["S", 0.6369, 0.9988, 0.9956], ["S", 0.636, 0.9976, 0.1061], ["Si", 0.2661, 0.9875, 0.66], ["N", 0.9934, 0.9991, 0.7384], ["N", 0.258, 0.9301, 0.2568], ["O", 0.9689, 0.1549, 0.7908], ["O", 0.2646, 0.5697, 0.5816], ["O", 0.0123, 0.9748, 0.385], ["O", 0.7703, 0.2118, 0.3422], ["Si", 0.3791, 0.6309, 0.2362], ["O", 0.4327, 0.3591, 0.684], ["O", 0.2265, 0.2262, 0.7866], ["Al", 0.9382, 0.0725, 0.4221], ["O", 0.6237, 0.1025, 0.78], ["Al", 0.8559, 0.398, 0.3406], ["O", 0.599, 0.8968, 0.4874], ["O", 0.881, 0.0302, 0.3145], ["Si", 0.2775, 0.276, 0.6628], ["N", 0.5796, 0.2519, 0.8535], ["O", 0.9332, 0.483, 0.3928], ["O", 0.2128, 0.5752, 0.2486], ["O", 0.1446, 0.2292, 0.2953], ["N", 0.5712, 0.6824, 0.5463], ["O", 0.6775, 0.7664, 0.6691], ["Al", 0.4211, 0.9063, 0.6231], ["O", 0.7285, 0.4312, 0.3147], ["Si", 0.4656, 0.8339, 0.86], ["O", 0.2747, 0.4002, 0.5231], ["O", 0.5147, 0.0791, 0.5071], ["Si", 0.046, 0.8246, 0.8175], ["O", 0.4779, 0.2746, 0.452], ["O", 0.7636, 0.7722, 0.3566], ["O", 0.8252, 0.2331, 0.844], ["Si", 0.56, 0.736, 0.4898], ["O", 0.9148, 0.7734, 0.6754], ["O", 0.0155, 0.951, 0.8294], ["Si", 0.1778, 0.381, 0.4002], ["Si", 0.7208, 0.6838, 0.5588], ["O", 0.1719, 0.9105, 0.7057], ["N", 0.2867, 0.4529, 0.3494], ["N", 0.4393, 0.7798, 0.2046], ["O", 0.1371, 0.7177, 0.4297], ["Si", 0.5687, 0.3806, 0.7149], ["N", 0.2877, 0.496, 0.794], ["O", 0.2242, 0.9345, 0.3402], ["O", 0.1095, 0.5572, 0.8242], ["O", 0.0396, 0.2873, 0.5625], ["O", 0.2599, 0.3475, 0.616], ["Si", 0.176, 0.8484, 0.4638], ["N", 0.999, 0.7019, 0.861], ["Si", 0.921, 0.1584, 0.5313], ["O", 0.5634, 0.0981, 0.4084], ["Si", 0.915, 0.9771, 0.7937], ["Al", 0.4413, 0.7035, 0.5808], ["Si", 0.2846, 0.4845, 0.4753], ["O", 0.2487, 0.1206, 0.649], ["O", 0.5456, 0.4233, 0.376], ["O", 0.0573, 0.6705, 0.2941], ["Si", 0.5562, 0.7946, 0.6881], ["N", 0.974, 0.0722, 0.4906], ["Si", 0.1575, 0.7051, 0.8475], ["O", 0.1562, 0.2605, 0.7003], ["Si", 0.6012, 0.0083, 0.5254], ["Si", 0.0104, 0.8594, 0.7197], ["Si", 0.1348, 0.5763, 0.2967], ["Si", 0.5653, 0.3594, 0.3263], ["O", 0.618, 0.2685, 0.7029], ["N", 0.1437, 0.4738, 0.4436], ["O", 0.6471, 0.7126, 0.4474], ["Si", 0.9609, 0.2131, 0.8486], ["N", 0.2491, 0.8863, 0.6126], ["Si", 0.9043, 0.9095, 0.336], ["Si", 0.4194, 0.335, 0.414], ["O", 0.4369, 0.355, 0.2938], ["O", 0.4512, 0.7674, 0.642], ["O", 0.1204, 0.9773, 0.551], ["Si", 0.6659, 0.7501, 0.844], ["Si", 0.1034, 0.1739, 0.7489], ["O", 0.7213, 0.514, 0.825], ["O", 0.2042, 0.8477, 0.8133], ["Si", 0.2064, 0.404, 0.5728], ["Si", 0.9207, 0.6436, 0.5137], ["O", 0.5082, 0.7286, 0.3768], ["Al", 0.1957, 0.0292, 0.3857], ["O", 0.0062, 0.7002, 0.5631], ["O", 0.4298, 0.0184, 0.6721], ["O", 0.3057, 0.7626, 0.8785], ["O", 0.9968, 0.8088, 0.4822], ["O", 0.5111, 0.1854, 0.3276], ["Si", 0.2729, 0.3605, 0.8247], ["O", 0.1267, 0.3119, 0.8573], ["Al", 0.9886, 0.2115, 0.3241], ["O", 0.557, 0.7665, 0.8802], ["Si", 0.388, 0.6308, 0.3391], ["Si", 0.1194, 0.8401, 0.294], ["O", 0.3919, 0.6501, 0.4809], ["Si", 0.1562, 0.8508, 0.5632], ["O", 0.7871, 0.4912, 0.912], ["Al", 0.3863, 0.0046, 0.3042], ["O", 0.6899, 0.5387, 0.7001], ["N", 0.3152, 0.3921, 0.4345], ["Si", 0.6069, 0.1086, 0.3548], ["O", 0.497, 0.8952, 0.5694], ["O", 0.3996, 0.5178, 0.2058], ["N", 0.7639, 0.1165, 0.5444], ["Si", 0.5602, 0.3736, 0.8259], ["Si", 0.7492, 0.6699, 0.6648], ["O", 0.9516, 0.538, 0.4849], ["N", 0.0302, 0.2336, 0.3876], ["Si", 0.0395, 0.5468, 0.436], ["O", 0.769, 0.7193, 0.8755], ["Si", 0.9859, 0.9387, 0.5174], ["O", 0.7584, 0.5934, 0.521], ["N", 0.6147, 0.9538, 0.7111], ["O", 0.916, 0.0857, 0.8858], ["N", 0.2647, 0.004, 0.4399], ["O", 0.7268, 0.6227, 0.61], ["O", 0.4635, 0.6691, 0.7247], ["Al", 0.6267, 0.9409, 0.7749], ["Al", 0.4597, 0.1093, 0.4537], ["Si", 0.6496, 0.1614, 0.8372], ["O", 0.9659, 0.7619, 0.7666], ["O", 0.258, 0.6646, 0.3363], ["O", 0.5219, 0.3627, 0.7691], ["Si", 0.8208, 0.6007, 0.8691], ["N", 0.4179, 0.3773, 0.8534], ["O", 0.5711, 0.0013, 0.8622], ["O", 0.4576, 0.6501, 0.2874], ["O", 0.231, 0.8323, 0.5156], ["O", 0.571, 0.6347, 0.8043], ["Si", 0.669, 0.796, 0.3965], ["Al", 0.5786, 0.1001, 0.7159], ["O", 0.5169, 0.9702, 0.3226], ["O", 0.9843, 0.8598, 0.2992], ["Si", 0.4354, 0.6317, 0.7802], ["O", 0.0082, 0.4129, 0.309], ["N", 0.7468, 0.8982, 0.8072], ["O", 0.8489, 0.846, 0.5498], ["O", 0.7618, 0.9617, 0.4079], ["O", 0.2982, 0.2159, 0.3703], ["Si", 0.29, 0.3164, 0.3219], ["O", 0.4603, 0.7965, 0.8007], ["H", 0.2575, 0.9178, 0.2215], ["H", 0.5363, 0.8262, 0.1903], ["H", 0.4127, 0.8514, 0.2144], ["H", 0.4205, 0.4551, 0.2231], ["H", 0.182, 0.5313, 0.8111], ["H", 0.7149, 0.3964, 0.902], ["H", 0.8191, 0.037, 0.8956], ["H", 0.3985, 0.3278, 0.8852]]}, "definitions": "The barrier for holes is the channel's valence edge less the insulator's, and that for electrons is the insulator's conduction edge less the channel's. By our own rule, the glass's valence edge passes over one filled level for every 20 anions, which in oxides usually puts it 0.2 to 0.7 eV under the highest, and with nitrogen can put it further. Its conduction edge passes over up to as many empty levels that are spread over fewer than ten atoms.", "notes_on_the_results": {"caveats": ["The barriers rest on the dipoles of the film's faces, which the potential and the assumed amount of hydrogen set, and the standard errors leave that out. The potential feels no long-range field, and nothing keeps a film unpolarised. So a stack's barriers are for the film's middle, between faces whose own can differ by up to 1 eV in the stacks that count. An insulator that is grown on a sheet may meet it quite differently, and its screening of the sheet's gap isn't included."]}, "run_times": ["r²SCAN and HSE06 on the channel in our DFT code, 2 runs (3 to 12 atoms): 8 to 30 s each on 16 vCPUs (AMD EPYC, Intel Xeon).", "melt, quench and vibrations of the glass with PET-MAD, 6 runs (120 atoms): 2,501 to 3,074 s each on 4 vCPUs (AMD EPYC).", "r²SCAN relaxation of the glass in our DFT code, 6 runs (120 atoms): 108 to 483 s each on 16 vCPUs (AMD EPYC, Intel Xeon).", "levels of the glass in our DFT code, once with HSE06 and twice with dielectric-dependent PBE0, 6 runs (120 atoms): 172 to 740 s each on 16 vCPUs (AMD EPYC, Intel Xeon).", "melt and quench of the film with PET-MAD, 16 runs (148 atoms): 1,527 to 3,148 s each on 4 vCPUs (AMD EPYC, Intel Xeon).", "relaxation of the sheet on the film with PET-MAD and D3, 16 runs (184 atoms): 386 to 922 s each on 4 vCPUs (AMD EPYC, Intel Xeon).", "r²SCAN+rVV10 relaxation of the stack in our DFT code, 16 runs (184 atoms): 56 to 193 s each on 16 vCPUs (AMD EPYC, Intel Xeon)."]}